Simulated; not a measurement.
{"formula": "Sr2(CN2)Cl2", "space_group": "C2/m", "property": "band gap under pressure", "method": {"name": "r²SCAN, from cells of slightly less and more volume with the shape and atoms relaxed, at 0 K", "program": "dft", "known_error": "In our tests of r²SCAN on nine mostly stiff crystals without moments, the gap's dE/d ln V was on average 1.0 eV from the measured one and its dE/dP 7 meV per GPa, though a soft crystal's error per GPa can be many times that."}, "notes": ["The remaining notes are on the crystal's structure and ground state.", "The gap in r²SCAN is typically 20 to 30% too narrow, by our tests."], "caution": "Some of these results are doubtful; see the notes after them.", "structure": {"cell": {"a": 9.655, "b": 4.267, "c": 7.275, "beta": 97.98}, "sites": [["Sr", "4i", 0.3179, 0, 0.2284], ["C", "2a", 0, 0, 0], ["N", "4i", 0.1151, 0, 0.946], ["Cl", "4i", 0.37, 0, 0.6488]], "relaxed_in": "r²SCAN", "starting_structure": "a measured one from the Crystallography Open Database"}, "values": {"gap_slope_with_pressure_meV_per_GPa": 91.8, "gap_slope_with_log_volume_eV": -4.14, "least_direct_gap_slope_with_log_volume_eV": null, "hydrostatic_bulk_modulus_GPa": 45.1}, "ground_state": {"method": "r²SCAN", "program": "dft", "energy_above_hull_meV_per_atom": 0, "band_gap_eV": 4.76, "magnetic_order": "none"}, "notes_on_the_results": {"notes": ["With 2% less and more volume (steps of 0.02 in ln V), and the shape and atoms relaxed, the pressure changes by +0.94 and −0.86 GPa, which is a bulk modulus of 45.1 GPa. Each 1% of volume changes a by 0.16%, b by 0.40% and c by 0.42%, and the angles too.", "The r²SCAN gap changes by +83 meV when squeezed and by −82 meV when stretched, so dE/d ln V is −4.14 eV and dE/dP is 91.8 meV per GPa.", "The least direct gap changes by +1 meV when squeezed and by −23 meV when stretched. Those make no single slope. The squeezed side alone gives a dE/d ln V of −0.05 eV and the stretched side −1.17, and neither counts as a result."]}, "run_times": {"this_property": ["r²SCAN relaxation in a fixed cell, 7 runs (7 atoms, 240 k-points): from 7 s to 14 s (both of those: 3 steps) on 16 vCPUs (AMD EPYC), summing to 63 s.", "r²SCAN single point with band energies, 3 runs (7 atoms, 72 k-points, bands at 51 k-points): 8 to 10 s each on 4 vCPUs (AMD EPYC), summing to 27 s.", "Together these used 19 vCPU-minutes."]}}